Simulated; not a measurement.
{"formula": "Rh2MnGa", "space_group": "Fm-3m", "property": "surface energy and work function", "of": {"face": "(1 0 0)", "terminations": ["2 Rh, with MnGa at 1.51 Å beneath it as cut", "MnGa, with 2 Rh at 1.51 Å beneath it as cut"]}, "method": {"name": "r²SCAN on a slab", "program": "dft", "known_error": "In our r²SCAN tests on four faces of Fe and Ni, work functions were 0.25 to 1.0 eV too low, and Fe's mean surface energy matched measurement; other magnets' are untested."}, "notes": ["The slab was started in the crystal's magnetic order, and no other was tried at the face.", "The surface stress is rough: in our test on one face of a metal, it went from 0.8 to 1.9 N/m with the mesh and the thickness.", "The moments are sizes, for each element's outermost atoms, however deep those lie. Each is within a sphere whose radius is about 0.4 of its atom's shortest bond, so a change in that bond at the face changes the value by that alone.", "The slab's two sides differ, so its energy and stress are their means, and any pair of numbers is in the order of the terminations.", "The slab is bare and stoichiometric. A learned potential (PET-OMat) chose its cut and starting positions, from which r²SCAN relaxed it, with its middle held. A reconstruction may have been missed, and no other thickness was tried.", "The remaining notes are on the crystal's structure and ground state.", "r²SCAN can give a metal moments that are too large, or that the real one lacks, and can choose the wrong order."], "caution": "The crystal's structure or ground state is in some doubt; see the notes after the results.", "structure": {"cell": {"a": 6.025}, "sites": [["Rh", "8c", 0.25, 0.25, 0.25], ["Mn", "4a", 0, 0, 0], ["Ga", "4b", 0.5, 0.5, 0.5]], "relaxed_in": "r²SCAN", "starting_structure": "a calculated one from the Open Quantum Materials Database", "slab": {"atoms": 32, "thickness_A": 12.1, "surface_cell": {"a": 4.26, "b": 8.53, "gamma": 90.0}}}, "values": {"mean_surface_energy_J_per_m2": 2.36, "work_function_eV": [4.21, 2.94], "mean_tensile_surface_stress_averaged_over_directions_N_per_m": 1.2, "outer_atoms_move_out_from_slab_middle_A": [{"Rh": -0.14}, {"Ga": -0.15, "Mn": 0.05}], "moment_within_spheres_of_topmost_atoms_μB": [{"Mn": 3.68}, {"Mn": 4.2}], "their_moment_within_spheres_in_the_crystal_μB": [{"Mn": 3.88}, {"Mn": 3.88}]}, "ground_state": {"method": "r²SCAN", "program": "dft", "energy_above_hull_meV_per_atom": 0, "magnetic_order": "antiferromagnetic"}, "notes_on_the_results": {"notes": ["The cut breaks 22.0 Rh–Ga (2.60 to 2.62 Å), 22.0 Rh–Mn (2.61 Å), 11.0 Mn–Ga (3.01 Å) and 11.0 Rh–Rh (3.00 to 3.02 Å) bonds per nm², for the two new faces together.", "The remaining notes are on the crystal's structure and ground state.", "In its magnetic order, a distortion strains the crystal by up to 0.2%, which is averaged out in the structure that is given."]}, "run_times": {"this_property": ["The learned potential PET-OMat, first guess at the structure, which DFT may not use (8 atoms): 10 s on 4 vCPUs (Intel Xeon).", "The learned potential PET-OMat, screening and relaxations of candidate slabs, 3 runs (at most 96 atoms): from 45 s (1 face) to 68 s (8 faces) on 16 vCPUs, summing to 2.8 min.", "r²SCAN relaxation in a fixed cell, 5 runs (spin-polarised, cell with vacuum): from 43 s (16 atoms, 81 k-points, 4 steps) to 4.5 min (32 atoms, 45 k-points, 5 steps) on 16 vCPUs (Intel Xeon), summing to 11 min.", "r²SCAN single point, 9 runs (spin-polarised): from 18 s (8 atoms, 1,690 k-points) to 4.7 min (32 atoms, 104 k-points, cell with vacuum) on 16 vCPUs (Intel Xeon), summing to 19 min.", "Together these used 8.7 vCPU-hours.", "These runs were for 5 cuts of its faces together."]}}